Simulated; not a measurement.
{"formula": "PrMgNi4", "space_group": "F-43m", "property": "phonon spectrum", "method": {"name": "harmonic phonons by finite displacements in r²SCAN", "program": "Our DFT code for the forces and phonopy 4.13 for the interpolation, with our own scripts for the force constants and sums", "known_error": "In our tests on crystals that r²SCAN makes magnetic metals, the highest optical frequency at Γ, without any longitudinal shift, was typically 4% from the measured one and at worst 19% (12 crystals), but it gave a stable ferromagnet (hcp Co) a large imaginary mode in two programs."}, "notes": ["The force constants are from frozen waves at 6 distinct wavevectors, on a superlattice that is at least 14 Å across.", "The electrons are smeared by 0.15 eV, which weakens any anomaly that comes from the Fermi surface.", "The sums over the modes are given whether or not the crystal survives to each temperature, and leave out anharmonicity, thermal expansion, the electrons' part and the spins' part.", "The sums also lack the part of the 4f electrons that are held in the core.", "The k-points can move a metal's low modes far: in our tests a denser mesh raised one by half in one metal, and made a large imaginary one real in another.", "The spectrum is that of this magnetic state, and weak moments that the real metal lacks could hide an instability.", "An instability that the Fermi surface causes between the calculated wavevectors could be missed, as could a weak one to a uniform strain.", "The Debye temperature is that of a Debye spectrum with the same mean frequency, and can lie far from the usual one, which rests on the sound waves.", "The dispersion's lines are in the reciprocal axes of the conventional cell, and run from Γ up to the wave that doubles the primitive cell. A point with * is interpolated, which is least sure for the lowest branches, and can make a real mode imaginary.", "Our tests of these vibrations against measurement had no crystal with a partly filled 4f shell in the core.", "The remaining notes are on the crystal's structure and ground state.", "Pr is calculated as trivalent, with its 4f electrons held in the core, so their moment and levels are left out. Its PAW file is pslibrary's, regenerated with an added f projector that was set by agreement with VASP."], "caution": "The crystal's structure or ground state is in some doubt; see the notes after the results.", "values": {"has_imaginary_modes": false, "highest_frequency_cm-1": 266, "optical_frequencies_at_gamma_cm-1": [137, 137, 137, 146, 146, 146, 185, 185, 218, 218, 218, 240, 240, 240, 266], "frequencies_at_zone_boundary_cm-1": {"L": [78, 78, 106, 106, 119, 142, 161, 161, 163, 180, 180, 205, 205, 211, 239, 243, 243, 253], "X": [84, 84, 118, 118, 124, 151, 161, 161, 173, 174, 182, 196, 196, 224, 228, 246, 246, 247]}, "dispersion_cm-1": {"(ζ, 0, 0)": {"ζ = 0": [0, 0, 0, 137, 137, 137, 146, 146, 146, 185, 185, 218, 218, 218, 240, 240, 240, 266], "ζ = 1/4*": [32, 32, 56, 135, 135, 136, 148, 148, 149, 183, 184, 214, 214, 218, 238, 242, 242, 265], "ζ = 1/2": [60, 60, 105, 127, 127, 135, 152, 154, 154, 179, 186, 205, 205, 220, 233, 244, 244, 260], "ζ = 3/4*": [78, 78, 120, 120, 123, 152, 154, 160, 160, 174, 187, 198, 198, 222, 230, 246, 246, 252], "ζ = 1": [84, 84, 118, 118, 124, 151, 161, 161, 173, 174, 182, 196, 196, 224, 228, 246, 246, 247]}, "(ζ, ζ, 0)": {"ζ = 0": [0, 0, 0, 137, 137, 137, 146, 146, 146, 185, 185, 218, 218, 218, 240, 240, 240, 266], "ζ = 1/4*": [39, 45, 80, 131, 133, 137, 146, 148, 154, 182, 184, 210, 214, 216, 239, 240, 244, 263], "ζ = 1/2": [72, 80, 109, 119, 136, 148, 148, 152, 161, 177, 182, 202, 208, 215, 232, 241, 248, 254], "ζ = 3/4*": [85, 89, 110, 115, 141, 151, 152, 154, 168, 177, 182, 198, 200, 221, 228, 244, 245, 249], "ζ = 1": [84, 84, 118, 118, 124, 151, 161, 161, 173, 174, 182, 196, 196, 224, 228, 246, 246, 247]}, "(ζ, ζ, ζ)": {"ζ = 0": [0, 0, 0, 137, 137, 137, 146, 146, 146, 185, 185, 218, 218, 218, 240, 240, 240, 266], "ζ = 1/8*": [25, 25, 52, 135, 135, 139, 146, 148, 148, 184, 184, 215, 216, 216, 240, 240, 240, 265], "ζ = 1/4*": [49, 49, 95, 126, 126, 144, 145, 154, 154, 182, 182, 211, 212, 212, 240, 241, 241, 262], "ζ = 3/8*": [68, 68, 114, 114, 116, 143, 154, 159, 159, 181, 181, 207, 207, 211, 239, 242, 242, 257], "ζ = 1/2": [78, 78, 106, 106, 119, 142, 161, 161, 163, 180, 180, 205, 205, 211, 239, 243, 243, 253]}}, "density_of_states": {"bin_width_cm-1": 20, "percent_of_modes": [0, 0, 1, 4, 6, 8, 9, 17, 10, 9, 12, 7, 16, 1]}, "mean_frequency_cm-1": 171, "mean_frequency_by_element_cm-1": {"Pr": 124, "Mg": 222, "Ni": 170}, "debye_temperature_of_the_mean_frequency_K": 328, "widest_gap_cm-1": 9, "branch_groups": [{"branches": 11, "range_cm-1": [0, 187], "kinetic_energy_percent": {"Ni": 73, "Pr": 23}}, {"branches": 7, "range_cm-1": [196, 266], "kinetic_energy_percent": {"Ni": 57, "Mg": 37}}], "zero_point_energy_meV_per_atom": 31.8, "vibrational_free_energy_meV_per_atom": {"50 K": 31, "100 K": 28, "200 K": 11, "298 K": -17, "600 K": -147, "1000 K": -378}, "vibrational_entropy_J_per_K_mol_atoms": {"50 K": 2.5, "100 K": 9.8, "200 K": 23.0, "298 K": 32.1, "600 K": 49.0, "1000 K": 61.6}, "isochoric_heat_capacity_J_per_K_mol_atoms": {"50 K": 6.0, "100 K": 15.4, "200 K": 21.8, "298 K": 23.5, "600 K": 24.6, "1000 K": 24.8}, "isochoric_specific_heat_at_298_K_J_per_g_K": 0.352, "mean_on_site_force_constant_N_per_m": {"Pr": 153, "Mg": 73, "Ni": 107}, "rms_displacement_along_one_axis_at_298_K_Å": {"Pr": 0.078, "Mg": 0.099, "Ni": 0.081}, "rms_displacement_along_one_axis_at_0_K_Å": {"Pr": 0.034, "Mg": 0.059, "Ni": 0.043}}, "structure": {"cell": {"a": 7.058}, "sites": [["Pr", "4a", 0, 0, 0], ["Mg", "4c", 0.25, 0.25, 0.25], ["Ni", "16e", 0.6231, 0.6231, 0.6231]], "relaxed_in": "r²SCAN", "starting_structure": "a calculated one from the Materials Project"}, "ground_state": {"method": "r²SCAN", "program": "our DFT code", "energy_above_hull_meV_per_atom": 0, "magnetic_order_without_4f_moments": "ferromagnetic", "kind_of_order_is_decided_in_this_method": false}, "notes_on_the_results": {"notes": ["The zone's boundary is listed only where a wave doubles the cell. The softest mode there has 58% of its kinetic energy on Pr and 35% on Ni, and moves the atoms mostly across the wavevector. Pr moves furthest.", "The forces are those of its calculated ferromagnetic order at 0 K.", "The remaining notes are on the crystal's structure and ground state.", "The magnetic order is undecided, since the lowest states are too close to rank with confidence. DFT often gives a metal weak moments, outside its 4f shells, that the real one lacks, so this one's may not be real. In the real crystal, ordered 4f spins can induce such weak moments, and set their order."]}, "run_times": {"this_property": ["Our DFT code, r²SCAN single point (6 atoms, 1,024 k-points, spin-polarised): 43 s on 4 vCPUs (Intel Xeon).", "Our DFT code, r²SCAN single point, 24 runs (spin-polarised): from 74 s (6 atoms, 1,024 k-points) to 7.9 min (24 atoms, 256 k-points) on 16 vCPUs, summing to 1.7 h.", "phonopy, phonon spectrum and thermal properties from given force constants (6 atoms): 2 s on 4 vCPUs (Intel Xeon).", "phonopy, phonon density of states from given force constants (6 atoms): 2 s on 4 vCPUs (Intel Xeon).", "phonopy, phonon dispersion from given force constants (6 atoms): 2 s on 4 vCPUs (Intel Xeon).", "Together these used 27 vCPU-hours."]}}